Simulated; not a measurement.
{"formula": "CrV3S6", "space_group": "P-1", "property": "magnetic moments under pressure", "method": {"name": "r²SCAN, from cells of slightly less and more volume with the shape and atoms relaxed, at 0 K", "program": "dft", "known_error": "In our tests of r²SCAN on three strongly magnetic metals, the net moment's fall with pressure was within 12% of the measured one in two of them, but three times too small in YFe₂, and in 29 crystals whose d ln m/d ln V was 1 or more, another meta-GGA found no magnetic order in half, and typically differed by a factor of two in the rest."}, "notes": ["r²SCAN can give V, Cr or Mn moments that are too large, or that the real metal lacks, and may then make it far too soft. In one test, on ten metals in which a third or more of the atoms were of those elements and had at least 1 μB, three bulk moduli were 24 to 43% below the measured ones, and the rest within 18%.", "The remaining notes are on the crystal's structure and ground state.", "Without a U, r²SCAN can turn an insulating sulfide or selenide with moments into a metal, as r²SCAN did GaV₄S₈ in our tests, though most such metals had no gap in HSE06 either.", "r²SCAN can give a metal moments that are too large, or that the real one lacks, and can choose the wrong order."], "caution": "The crystal's structure or ground state is in some doubt; see the notes after the results.", "structure": {"cell": {"a": 5.856, "b": 5.934, "c": 6.562, "alpha": 90.07, "beta": 115.7, "gamma": 120.33}, "sites": [["Cr", "1a", 0, 0, 0], ["V", "1g", 0, 0.5, 0.5], ["V", "2i", 0.3631, 0.1835, 0.5141], ["S", "2i", 0.1507, 0.9136, 0.739], ["S", "2i", 0.1599, 0.7493, 0.2454], ["S", "2i", 0.5008, 0.5901, 0.7514]], "relaxed_in": "r²SCAN", "starting_structure": "a calculated one from the Alexandria database"}, "values": {"log_moment_slope_with_log_volume": 0.68, "hydrostatic_bulk_modulus_GPa": 68.9}, "ground_state": {"method": "r²SCAN", "program": "dft", "energy_above_hull_meV_per_atom": 39, "magnetic_order": "antiferromagnetic"}, "notes_on_the_results": {"notes": ["With 2% less and more volume (steps of 0.02 in ln V), and the shape and atoms relaxed, in the same magnetic order, the pressure changes by +1.43 and −1.32 GPa, which is a bulk modulus of 68.9 GPa. Each 1% of volume changes a by 0.31%, b by 0.34% and c by 0.32%, and the angles too.", "The integral of the spin density's size, which is 0.90 μB per atom, changes by −1.41% when squeezed and by +1.31% when stretched, so d ln m/d ln V is 0.68.", "The remaining notes are on the crystal's structure and ground state.", "Against the structure on which the magnetic orders were first compared, the lowest one's relaxation strains the crystal by up to 1.8% and shifts atoms by up to 0.13 Å."]}, "run_times": {"this_property": ["r²SCAN relaxation in a fixed cell, 9 runs (20 atoms, 280 k-points, spin-polarised): from 2.6 min (2 steps) to 8.0 min (6 steps) on 16 vCPUs (Intel Xeon), summing to 45 min."]}}